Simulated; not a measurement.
{"material": "ZrO2 with Gd on 6.25% of the cation sites, Sc on 6.25% of the cation sites and compensating vacancies on 3.12% of the O sites, stress-free", "wanted": "its permittivity, stiffness and piezoelectric constants", "series": ["ZrO2 with 2 X on cation sites, 2 Sc on cation sites and 2 anion vacancies, in a cell of 32 formula units, stress-free: the element X changes", "Fluorite oxides with 2 Gd on cation sites, 2 Sc on cation sites and 2 anion vacancies, in a cell of 32 formula units, stress-free: the host changes", "ZrO2 with n Gd on cation sites, n Sc on cation sites and n anion vacancies, in a cell of 32 formula units, stress-free: the number n changes"], "method": "Plane-wave PAW DFT in our DFT code, at 0 K, in a neutral periodic cell of 32 formula units, Zr28Gd2Sc2O62, with a smooth cutoff centred at 570 eV (510 in HSE06). Structures were searched with the learned potential PET-MAD, and relaxed on the forces of r²SCAN+rVV10. The cations are in one fixed quasi-random arrangement. Vacancies and guest anions are on the lowest sites that a search of each stress-free phase found. The search for the tetragonal phase leans against forms in which Hf and Zr lose their eighth bond, so such a form can lie lower. The cell's edges are relaxed and its angles held, but for the monoclinic one. The 4f shell of Gd is held in the core. Values in r²SCAN, PBEsol, LDA and HSE06 are each relaxed again in that functional, on its own lattice. Gaps are between the last filled and the first empty level on four k-points that include Γ, after a search for lower electronic states. Optical permittivities and Born charges are by perturbation theory, on k-points that our DFT code refines. The ions' harmonic response, the stiffness and the Berry phases are by finite differences on the k-point (¼, ¼, ¼), and in HSE06 on those four points.", "definitions": "Permittivities are relative and at fixed strain, stiffnesses are at fixed field, and piezoelectric constants are the proper ones. All are those of one domain, with no part from moving walls, hopping defects or a change of phase. Axes 1, 2 and 3 are x, y and z, which lie along or near each cell's a, b and c. In the polar phase a is the long axis, and c points along the polarisation as counted from the fluorite structure. The tetragonal phase has a cell like the fluorite's, and its fourfold axis is that of its largest shift, which is usually a. d33f is along c, with the plane across it clamped. A mean is a third of the trace. The effective polar frequency is that at which one vibration with all the Born charges' strength would give the ions' part of the permittivity. The shifts are means along axis 3, for a field or a strain along it, and linearity is tested only there. Coordinations are Hoppe's effective ones.", "known_errors": ["Mean errors of r²SCAN+rVV10 against measurements at room temperature, with marks that were set beforehand: monoclinic and polar fluorites' static permittivity, 17% on 4 values (mark 25%); bulk yttria-stabilised zirconia's static permittivity, 21% on 4 values (mark 20%) and 44% on 1 change with doping, which misses; doped tetragonal and cubic films' static permittivity, 41% on 6 values (mark 25%), which misses; yttria-stabilised zirconia's optical permittivity, 9% on 1 value (mark 10%).", "For HfO2 and its alloys alone, the sizes were off by these amounts: static permittivity −31 to +145% (8 values).", "For ZrO2 and its alloys alone, the sizes were off by these amounts: static permittivity −11 to +27% (6 values); optical permittivity +9% (1 value).", "Laboratories differ by up to about half on these permittivities. Stiffnesses, piezoelectric constants, strained films and uncompensated vacancies weren't checked against measurements.", "Against denser k-meshes, in one or two doped cells, the semilocal permittivities, stiffnesses and e33 moved by 0.2% at most, and the shears' e by under 2%, but the one k-point splits tetragonal HfO2's two equal principal values by up to 6%.", "In 16 polar cells VASP, along our DFT code's patterns of shifts, differed on average by 2.9% in the ions' part of ε33, 3.7% in e33 and 0.6% in C33.", "In 3 doped hafnias, the standard deviation between two or three quasi-random arrangements was 0 to 2% in the monoclinic phase's mean static permittivity, 1 to 5% in the polar one's, 18 to 39% in the tetragonal one's and 7 to 43% in e33.", "In 5 doped zirconias, the standard deviation between two or three quasi-random arrangements was 0 to 1% in the monoclinic phase's mean static permittivity, 1 to 10% in the polar one's, 2 to 7% in the tetragonal one's and 3 to 32% in e33."], "doubts": ["Some of these results are doubtful; see the notes after them."], "phases": {"polar orthorhombic (Pca2₁)": {"mean_static_permittivity": {"r²SCAN+rVV10": 26.4, "r²SCAN": 26.9, "PBEsol": 27.6, "LDA": 28.2, "HSE06": 25.7}, "static_permittivity_11_22_33": {"r²SCAN+rVV10": [21.5, 25.7, 31.9], "r²SCAN": [22.0, 26.6, 32.1], "PBEsol": [22.7, 27.5, 32.6], "LDA": [21.6, 26.3, 36.7], "HSE06": [21.2, 25.5, 30.4]}, "mean_optical_permittivity": {"r²SCAN+rVV10": 4.92, "r²SCAN": 4.9, "PBEsol": 5.36, "LDA": 5.35, "HSE06": 4.56}, "e33_C_per_m2": {"r²SCAN+rVV10": -1.22, "r²SCAN": -1.02, "PBEsol": -1.11, "LDA": -1.25, "HSE06": -0.91}, "e31_C_per_m2": {"r²SCAN+rVV10": -0.54, "r²SCAN": -0.88, "PBEsol": -0.45, "LDA": 0.83, "HSE06": -1.0}, "e32_C_per_m2": {"r²SCAN+rVV10": -1.67, "r²SCAN": -1.6, "PBEsol": -1.5, "LDA": -1.54, "HSE06": -1.47}, "e15_C_per_m2": {"r²SCAN+rVV10": -0.01, "r²SCAN": -0.07, "PBEsol": -0.01, "LDA": 0.14, "HSE06": -0.09}, "e24_C_per_m2": {"r²SCAN+rVV10": 0.75, "r²SCAN": 0.72, "PBEsol": 0.78, "LDA": 0.92, "HSE06": 0.64}, "d33_pm_per_V": {"r²SCAN+rVV10": -2.1, "r²SCAN": -1.2, "PBEsol": -2.0, "LDA": -3.5, "HSE06": -0.9}, "d31_pm_per_V": {"r²SCAN+rVV10": 0.9, "r²SCAN": -0.8, "PBEsol": 1.0, "LDA": 6.3, "HSE06": -1.6}, "d32_pm_per_V": {"r²SCAN+rVV10": -4.2, "r²SCAN": -3.7, "PBEsol": -3.9, "LDA": -5.5, "HSE06": -3.1}, "d15_pm_per_V": {"r²SCAN+rVV10": -0.2, "r²SCAN": -1.1, "PBEsol": -0.2, "LDA": 2.1, "HSE06": -1.4}, "d24_pm_per_V": {"r²SCAN+rVV10": 10.5, "r²SCAN": 10.3, "PBEsol": 11.7, "LDA": 14.0, "HSE06": 8.7}, "d33f_pm_per_V": {"r²SCAN+rVV10": -3.26, "r²SCAN": -2.72, "PBEsol": -3.05, "LDA": -3.25, "HSE06": -2.36}, "C11_C22_C33_GPa": {"r²SCAN+rVV10": [342, 366, 375], "r²SCAN": [326, 364, 374], "PBEsol": [331, 354, 362], "LDA": [346, 378, 384], "HSE06": [324, 376, 386]}, "C23_C13_C12_GPa": {"r²SCAN+rVV10": [128, 116, 143], "r²SCAN": [126, 107, 133], "PBEsol": [126, 116, 140], "LDA": [137, 134, 160], "HSE06": [128, 103, 130]}, "C44_C55_C66_GPa": {"r²SCAN+rVV10": [72, 67, 97], "r²SCAN": [71, 63, 93], "PBEsol": [67, 64, 92], "LDA": [68, 67, 96], "HSE06": [73, 62, 94]}, "Hill_bulk_and_shear_moduli_GPa": {"r²SCAN+rVV10": [206, 91], "r²SCAN": [199, 89], "PBEsol": [201, 86], "LDA": [218, 88], "HSE06": [200, 91]}, "gap_eV": {"r²SCAN+rVV10": 3.92, "r²SCAN": 3.98, "PBEsol": 3.51, "LDA": 3.5, "HSE06": 5.11}, "lattice_constants_A": {"r²SCAN+rVV10": [5.269, 5.078, 5.127], "r²SCAN": [5.285, 5.09, 5.139], "PBEsol": [5.254, 5.067, 5.113], "LDA": [5.206, 5.033, 5.075], "HSE06": [5.269, 5.076, 5.125]}, "what_explains_them_in_r²SCAN+rVV10": {"volume_per_cation_site_A3": 34.29, "density_g_per_cm3": 5.978, "by_element": {"Gd": {"coordination": 6.7, "bond_A": 2.315, "bader_charge_e": 2.2, "mean_born_charge_e": 4.01, "shift_against_O_pm_per_MV_per_cm": 1.6, "shift_against_O_pm_per_percent_of_strain": -1.43}, "Zr": {"coordination": 6.5, "bond_A": 2.14, "bader_charge_e": 2.68, "mean_born_charge_e": 5.31, "shift_against_O_pm_per_MV_per_cm": 1.21, "shift_against_O_pm_per_percent_of_strain": -0.93}, "Sc": {"coordination": 6.1, "bond_A": 2.125, "bader_charge_e": 2.12, "mean_born_charge_e": 4.01, "shift_against_O_pm_per_MV_per_cm": 0.97, "shift_against_O_pm_per_percent_of_strain": -1.06}, "O": {"coordination": 3.4, "bond_A": 2.145, "bader_charge_e": -1.35, "mean_born_charge_e": -2.66}}, "largest_shear_stress_that_the_held_shape_leaves_GPa": 0.9, "anions'_mean_polar_shift_A": 0.242, "vacancies'_and_guest_anions'_sites": [{"what": "anion vacancy", "bonded_sites": ["Gd", "Zr", "Zr"], "nearest_dopant_A": 2.0, "nearest_vacancy_A": 5.8}, {"what": "anion vacancy", "bonded_sites": ["Sc", "Zr", "Zr"], "nearest_dopant_A": 2.1, "nearest_vacancy_A": 5.8}], "effective_polar_frequency_per_cm": 287, "ions'_part_of_the_permittivity_33": {"linear": 27.1, "between fields of ±1 MV/cm": 27.3}, "with_the_ions_clamped": {"e33_C_per_m2": 0.55, "C33_GPa": 415}, "ions'_part_of_e33_C_per_m2": {"linear": -1.77, "between strains of ±0.5%": -1.77}}}, "tetragonal (P4₂/nmc)": {"mean_static_permittivity": {"r²SCAN+rVV10": 34.2, "r²SCAN": 33.1, "PBEsol": 36.3, "LDA": 33.7, "HSE06": 30.5}, "static_permittivity's_principal_values": {"r²SCAN+rVV10": [26.7, 31.2, 44.9], "r²SCAN": [28.5, 29.4, 41.4], "PBEsol": [29.5, 31.8, 47.5], "LDA": [26.5, 32.4, 42.1], "HSE06": [27.3, 27.8, 36.6]}, "mean_optical_permittivity": {"r²SCAN+rVV10": 5.01, "r²SCAN": 4.98, "PBEsol": 5.46, "LDA": 5.46, "HSE06": 4.63}, "Hill_bulk_and_shear_moduli_GPa": {"r²SCAN+rVV10": [188, 57]}, "gap_eV": {"r²SCAN+rVV10": 4.41, "r²SCAN": 4.36, "PBEsol": 3.87, "LDA": 3.88, "HSE06": 5.51}, "lattice_constants_A": {"r²SCAN+rVV10": [5.144, 5.122, 5.109], "r²SCAN": [5.152, 5.145, 5.126], "PBEsol": [5.124, 5.113, 5.097], "LDA": [5.08, 5.062, 5.053], "HSE06": [5.133, 5.13, 5.112]}, "share_of_Hf_and_Zr_with_eight_bonds_of_those_that_vacancies_allow": {"r²SCAN+rVV10": 0.81, "r²SCAN": 0.57, "PBEsol": 0.81, "LDA": 0.95, "HSE06": 0.57}, "what_explains_them_in_r²SCAN+rVV10": {"volume_per_cation_site_A3": 33.65, "density_g_per_cm3": 6.092, "by_element": {"Gd": {"coordination": 7.9, "bond_A": 2.349, "bader_charge_e": 2.22, "mean_born_charge_e": 4.06, "shift_against_O_pm_per_MV_per_cm": 1.55}, "Zr": {"coordination": 6.8, "bond_A": 2.157, "bader_charge_e": 2.69, "mean_born_charge_e": 5.39, "shift_against_O_pm_per_MV_per_cm": 1.54}, "Sc": {"coordination": 6.2, "bond_A": 2.159, "bader_charge_e": 2.13, "mean_born_charge_e": 3.95, "shift_against_O_pm_per_MV_per_cm": 1.25}, "O": {"coordination": 3.5, "bond_A": 2.168, "bader_charge_e": -1.36, "mean_born_charge_e": -2.69}}, "largest_shear_stress_that_the_held_shape_leaves_GPa": 0.6, "anions'_mean_tetragonal_shift_along_a_b_c_A": [0.16, 0.11, 0.01], "vacancies'_and_guest_anions'_sites": [{"what": "anion vacancy", "bonded_sites": ["Zr", "Zr", "Zr", "Zr"], "nearest_dopant_A": 4.0, "nearest_vacancy_A": 5.7}, {"what": "anion vacancy", "bonded_sites": ["Sc", "Zr", "Zr", "Zr"], "nearest_dopant_A": 2.1, "nearest_vacancy_A": 5.7}], "effective_polar_frequency_per_cm": 248, "ions'_part_of_the_permittivity_33": {"linear": 38.4, "between fields of ±1 MV/cm": 38.1}}}, "monoclinic (P2₁/c)": {"mean_static_permittivity": {"r²SCAN+rVV10": 19.4, "r²SCAN": 19.7, "PBEsol": 20.1, "LDA": 19.0, "HSE06": 19.0}, "static_permittivity's_principal_values": {"r²SCAN+rVV10": [16.7, 19.8, 21.6], "r²SCAN": [17.1, 20.2, 21.9], "PBEsol": [17.4, 20.6, 22.4], "LDA": [16.5, 19.3, 21.2], "HSE06": [16.6, 19.4, 20.9]}, "mean_optical_permittivity": {"r²SCAN+rVV10": 4.75, "r²SCAN": 4.72, "PBEsol": 5.14, "LDA": 5.14, "HSE06": 4.39}, "Hill_bulk_and_shear_moduli_GPa": {"r²SCAN+rVV10": [181, 84]}, "gap_eV": {"r²SCAN+rVV10": 4.13, "r²SCAN": 4.16, "PBEsol": 3.68, "LDA": 3.65, "HSE06": 5.31}, "lattice_constants_A": {"r²SCAN+rVV10": [5.319, 5.171, 5.212], "r²SCAN": [5.339, 5.189, 5.222], "PBEsol": [5.312, 5.168, 5.203], "LDA": [5.265, 5.127, 5.164], "HSE06": [5.326, 5.184, 5.204]}, "what_explains_them_in_r²SCAN+rVV10": {"angles_deg": [90.0, 90.0, 98.7], "volume_per_cation_site_A3": 35.43, "density_g_per_cm3": 5.787, "by_element": {"Gd": {"coordination": 6.7, "bond_A": 2.307, "bader_charge_e": 2.21, "mean_born_charge_e": 4.02, "shift_against_O_pm_per_MV_per_cm": 0.62}, "Zr": {"coordination": 6.6, "bond_A": 2.137, "bader_charge_e": 2.68, "mean_born_charge_e": 5.23, "shift_against_O_pm_per_MV_per_cm": 0.57}, "Sc": {"coordination": 5.8, "bond_A": 2.11, "bader_charge_e": 2.11, "mean_born_charge_e": 3.91, "shift_against_O_pm_per_MV_per_cm": 0.63}, "O": {"coordination": 3.4, "bond_A": 2.143, "bader_charge_e": -1.35, "mean_born_charge_e": -2.62}}, "largest_shear_stress_that_the_held_shape_leaves_GPa": 1.3, "vacancies'_and_guest_anions'_sites": [{"what": "anion vacancy", "bonded_sites": ["Sc", "Zr", "Zr"], "nearest_dopant_A": 2.1, "nearest_vacancy_A": 8.6}, {"what": "anion vacancy", "bonded_sites": ["Sc", "Zr", "Zr"], "nearest_dopant_A": 2.1, "nearest_vacancy_A": 8.6}], "effective_polar_frequency_per_cm": 340, "ions'_part_of_the_permittivity_33": {"linear": 15.0, "between fields of ±1 MV/cm": 15.0}}}}, "changes": {"from": "ZrO2, stress-free", "the polar phase's mean static permittivity": {"r²SCAN+rVV10": 1.4, "r²SCAN": 1.1, "PBEsol": 1.2, "LDA": 3.7, "HSE06": 0.9, "methods_agree_on_the_sign": "yes"}, "the polar phase's e33, in C/m²": {"r²SCAN+rVV10": 0.44, "r²SCAN": 0.46, "PBEsol": 0.45, "LDA": 0.53, "HSE06": 0.5, "methods_agree_on_the_sign": "yes"}, "the polar phase's d33 with its plane clamped, in pm/V": {"r²SCAN+rVV10": 1.17, "r²SCAN": 1.18, "PBEsol": 1.24, "LDA": 1.51, "HSE06": 1.2, "methods_agree_on_the_sign": "yes"}, "the tetragonal phase's mean static permittivity": {"r²SCAN+rVV10": -14.5, "r²SCAN": -23.7, "PBEsol": -15.2, "LDA": -6.5, "HSE06": -21.8, "methods_agree_on_the_sign": "yes"}, "the monoclinic phase's mean static permittivity": {"r²SCAN+rVV10": -0.4, "r²SCAN": -0.4, "PBEsol": -0.5, "LDA": -0.5, "HSE06": -0.2, "methods_agree_on_the_sign": "too close to tell"}}, "r²SCAN+rVV10_structure_of_the_polar_phase": {"cell_A": [[10.538, 0.0, 0.0], [0.0, 10.157, 0.0], [0.0, 0.0, 10.253]], "fractional_positions": {"Gd": "0.9911 0.9993 0.9911; 0.4925 0.4837 0.4824", "Zr": "0.9888 0.9969 0.5000; 0.0129 0.7544 0.7505; 0.0206 0.7569 0.2498; 0.9797 0.4902 0.0035; 0.9823 0.4928 0.5039; 0.0148 0.2622 0.7542; 0.0147 0.2596 0.2552; 0.7610 0.9922 0.7441; 0.7745 0.9772 0.2332; 0.7361 0.7498 0.9899; 0.7575 0.7587 0.4907; 0.7606 0.4831 0.2545; 0.7293 0.2623 0.0031; 0.7413 0.2639 0.5187; 0.4850 0.9969 0.0037; 0.4853 0.9896 0.4994; 0.5077 0.7644 0.7654; 0.5155 0.7599 0.2454; 0.4823 0.4915 0.0023; 0.5132 0.2592 0.7530; 0.2638 0.9921 0.7512; 0.2680 0.9917 0.2532; 0.2321 0.7555 0.9982; 0.2351 0.7591 0.5041; 0.2686 0.4913 0.7492; 0.2604 0.4939 0.2481; 0.2305 0.2634 0.0043; 0.2352 0.2595 0.5026", "Sc": "0.7658 0.4915 0.7575; 0.4936 0.2575 0.2378", "O": "0.8575 0.8557 0.8644; 0.8914 0.8597 0.6189; 0.8761 0.8580 0.3692; 0.8804 0.8504 0.1254; 0.9262 0.5964 0.8347; 0.8129 0.5952 0.5815; 0.9191 0.6003 0.3320; 0.8124 0.5902 0.0824; 0.8668 0.3533 0.8826; 0.8853 0.3587 0.6305; 0.8639 0.3613 0.3843; 0.8778 0.3579 0.1342; 0.9222 0.0943 0.7997; 0.8104 0.0829 0.5623; 0.9113 0.1022 0.3269; 0.8136 0.0999 0.0807; 0.6114 0.8982 0.8709; 0.6318 0.8504 0.6168; 0.6280 0.8986 0.3669; 0.6370 0.8867 0.1164; 0.6716 0.6557 0.8214; 0.6578 0.6327 0.3603; 0.5663 0.6594 0.0722; 0.6098 0.3885 0.8798; 0.6372 0.3907 0.6308; 0.6263 0.3351 0.3680; 0.6260 0.3981 0.1273; 0.6786 0.1549 0.8291; 0.5763 0.1432 0.5834; 0.5730 0.1520 0.0874; 0.3653 0.8578 0.8790; 0.3870 0.8590 0.6294; 0.3694 0.8515 0.3772; 0.3883 0.8603 0.1266; 0.4317 0.5921 0.8240; 0.3338 0.6040 0.5792; 0.4259 0.5934 0.2988; 0.3121 0.5909 0.0656; 0.3631 0.3573 0.8734; 0.3805 0.3476 0.6251; 0.3565 0.3572 0.3692; 0.3748 0.3594 0.1201; 0.4268 0.0945 0.8287; 0.3178 0.0896 0.5727; 0.4388 0.0884 0.3288; 0.3201 0.0968 0.0803; 0.1210 0.8827 0.8655; 0.1367 0.8955 0.6216; 0.1173 0.8962 0.3740; 0.1430 0.8875 0.1285; 0.1796 0.6526 0.8209; 0.0689 0.6578 0.5742; 0.1777 0.6567 0.3294; 0.0640 0.6593 0.0741; 0.1150 0.3939 0.8780; 0.1343 0.3964 0.6264; 0.1110 0.3950 0.3779; 0.1274 0.4021 0.1274; 0.1721 0.1504 0.8338; 0.0661 0.1628 0.5737; 0.1775 0.1544 0.3289; 0.0724 0.1719 0.0860"}}, "notes_on_the_results": {"doubts": ["Of two searches for the stress-free polar phase, before any neutral vacancy was added, the less distorted cell was kept, which lay 15% of the way to another phase or variant. The other, at 40%, was 6 meV per formula unit lower in r²SCAN+rVV10.", "In r²SCAN and HSE06 the tetragonal cell has distorted with the cell's own period, and only 57% of the Hf and Zr that could have eight bonds keep them. That can halve its permittivity. The other methods are in a less distorted form."]}, "run_times": ["one phase's search with PET-MAD, and its r²SCAN+rVV10 relaxations in our DFT code, 6 runs (94 atoms): 635 to 3,270 s each on 8 vCPUs (AMD EPYC, Intel Xeon).", "r²SCAN+rVV10 relaxations and responses to fields and strains, for 3 phases, in our DFT code (94 atoms): 3,825 s on 16 vCPUs (AMD EPYC).", "the phases relaxed again in r²SCAN, in our DFT code, with steps from PET-MAD (94 atoms): 569 s on 8 vCPUs (Intel Xeon).", "r²SCAN relaxations and responses to fields and strains, for 3 phases, in our DFT code (94 atoms): 6,040 s on 16 vCPUs (Intel Xeon).", "the phases relaxed again in PBEsol, in our DFT code, with steps from PET-MAD (94 atoms): 252 s on 8 vCPUs (Intel Xeon).", "PBEsol relaxations and responses to fields and strains, for 3 phases, in our DFT code (94 atoms): 902 s on 16 vCPUs (AMD EPYC).", "the phases relaxed again in LDA, in our DFT code, with steps from PET-MAD (94 atoms): 275 s on 8 vCPUs (Intel Xeon).", "LDA relaxations and responses to fields and strains, for 3 phases, in our DFT code (94 atoms): 2,061 s on 16 vCPUs (Intel Xeon).", "HSE06 relaxations and responses to fields and strains, for 3 phases, in our DFT code (94 atoms): 368 s on one H100."]}